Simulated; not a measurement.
{"material": "amorphous In₁₃Se₈₇", "family": "selector and phase-change alloys", "design": {"base": "Se", "second": "In", "second_percent": 13, "third": null, "third_percent": 0, "fourth": null, "fourth_percent": 0}, "nominal_atomic_percent": {"In": 13.0, "Se": 87.0}, "method": "A learned potential (a NEP) made 4 melts of about 100 atoms at 1400 K. The DFT code then cooled them on r²SCAN+rVV10's own forces, from 1200 to 300 K at 14 K/ps under 0.3 GPa, at Γ, with large-core PAW datasets, a cutoff of 300 eV, a smearing of 0.15 eV, steps of 10 fs and a loose convergence of the electrons. It then relaxed the atoms and the volume at 0 K, with its usual datasets. The load was chosen to bring six trial glasses near their measured densities when a learned potential cooled them. So fast a quench leaves more disorder than a real glass has, and the composition may really crystallise or unmix. The DFT code calculated the cells in r²SCAN+rVV10 at Γ, without spin. A cell counts as relaxed if no force is over 0.15 eV/Å. A learned potential proposes how the ions follow a strain or a field, and directions in which it slides are pinned. That can leave one cell's modulus a fifth too high. The moduli are Voigt's averages, an upper bound. Neighbours are counted within 0.4 Å of the sum of their covalent radii but not across four-membered rings, and their means are over the atoms. The mean bond length averages each kind of bond's median. The formation energy is from the elements' crystals, in the same build and at the same cutoff but on their own k-meshes, with no correction. The electrons' responses are plain r²SCAN's. ε∞ and the Born charges are by perturbation theory, on a shifted 2×2×2 mesh. The spectrum is the DFT code's, of independent electrons on a 2×2×2 mesh, with the empty bands raised by HSE06's shift. Tauc's line is fitted where α is 100,000 to 400,000 per cm. The index is at 1550 nm, from that spectrum alone. The index leaves out the defects' absorption, below the Tauc gap or under 0.25 eV in r²SCAN. From that cut up to the foot of the range of Tauc's fit, or to 0.2 eV above the cut if that is higher, ε₂ is capped by a curve of Tauc's form, (1 − cut/E)², which is scaled to meet the spectrum there, so that ε₂ falls to zero with no step. That shape is a choice. The index's standard error holds the cut and the cap still. A nearly gapless cell's index can be a fifth from the others'. The gap between a cell's HSE06 levels is left out where its gap at Γ in r²SCAN+rVV10 is under 0.25 eV, as such a cell may have a lower state with spin. In plain r²SCAN the mean gap of the cells whose HSE06 gaps are given is 1.14 eV at Γ, but 1.05 eV on the spectrum's mesh, so a gap at Γ can overstate a cell's band gap.", "check_against_measurements": "None of these values has been checked against measurements.", "density_g_per_cm3": {"mean": 4.585, "standard_error": 0.03, "cells": 4}, "youngs_modulus_gpa": null, "refractive_index": {"mean": 2.683, "standard_error": 0.012, "cells": 4}, "static_dielectric_constant": {"mean": 11.38, "standard_error": 0.589, "cells": 3}, "tauc_gap_ev": {"mean": 1.508, "standard_error": 0.023, "cells": 4}, "mean_coordination": {"mean": 2.443, "standard_error": 0.011, "cells": 4}, "mean_bond_length_angstrom": {"mean": 2.482, "standard_error": 0.007, "cells": 4}, "formation_energy_ev_per_atom": {"mean": -0.111, "standard_error": 0.007, "cells": 4}, "reuss_lower_bound_on_youngs_modulus_gpa": null, "neighbours": {"In": {"Se": {"number": 4.212, "median_distance_angstrom": 2.634}}, "Se": {"In": {"number": 0.626, "median_distance_angstrom": 2.634}, "Se": {"number": 1.554, "median_distance_angstrom": 2.359}}}, "spectrum": {"note": "Near and below the gap it includes the defect states that so fast a quench leaves. There one cell's transition can dominate, and so coarse a mesh can exaggerate it.", "photon_energy_ev": [0.5, 1.0, 1.5, 2.0, 2.5, 3.0, 3.5, 4.0, 4.5], "epsilon_2": [0.0, 0.555, 0.224, 1.531, 4.968, 6.996, 8.1, 8.218, 7.537]}, "each_cells_hse06_gap_between_levels_at_gamma_ev": [1.845, 1.555, null, 1.574], "hse06_shift_of_the_spectrum_ev": 0.529, "each_cells_refractive_index": [2.692, 2.714, 2.658, 2.67], "notes_on_the_results": {"why_null": "Values of youngs_modulus_gpa and reuss_lower_bound_on_youngs_modulus_gpa that aren't known to be sound are left out.", "remarks": ["Cell 3 gave no response to a field. Its gap in r²SCAN is under 0.25 eV, at Γ or on a 2×2×2 mesh, which is too narrow for a response to a field.", "Cell 4 gave no elastic constants. They came out unstable, which this method's noise can cause.", "HSE06's highest filled and lowest empty levels at Γ may be a defect's.", "HSE06's shift is how much further apart it puts the six levels on each side of the gap, on average, than r²SCAN does.", "Tauc's line is fitted to the cells' mean r²SCAN spectrum of independent electrons, raised by HSE06's shift, where α is 100,000 to 400,000 cm⁻¹.", "The cells that have a spectrum have a mean density of 4.585 g/cm³.", "The index depends on the place and the shape of its cut. With a linear ramp from 0.2 eV below the cut to 0.2 eV above it, in place of the cap, it would be 2.687."]}, "run_times": ["melt and quench on a learned NEP in LAMMPS, and an anneal on PET-MAD-S 1.6, of which only 4 hot melts are used here, 6 runs (97 to 104 atoms): 755 to 1,123 s each on 4 vCPUs (AMD EPYC).", "r²SCAN+rVV10 dynamics in the DFT code, for one of a quench's four stages, 16 runs (97 to 104 atoms): 151 to 225 s each on one H100.", "r²SCAN+rVV10 relaxation, 4 runs (97 to 104 atoms): 164 to 282 s each on 8 vCPUs (AMD EPYC, Intel Xeon).", "r²SCAN optical spectrum and HSE06 levels in the DFT code, 4 runs (97 to 104 atoms): 129 to 175 s each on 16 vCPUs (AMD EPYC, Intel Xeon).", "r²SCAN+rVV10 elastic constants in the DFT code, with the ions' moves proposed by the learned potential PET-MAD-S 1.6, 3 runs (97 to 104 atoms): 203 to 677 s each on 16 vCPUs (AMD EPYC, Intel Xeon).", "r²SCAN response to a field in the DFT code, 3 runs (97 to 104 atoms): 20 to 21 s each on one H100.", "r²SCAN+rVV10 force constants in the DFT code, along moves proposed by the learned potential PET-MAD-S 1.6, 3 runs (97 to 104 atoms): 170 to 185 s each on 16 vCPUs (AMD EPYC, Intel Xeon).", "elastic constants in the DFT code, with no result: 189 s on 16 vCPUs (AMD EPYC)."]}